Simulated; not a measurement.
{"formula": "ZrTi2Co", "space_group": "P4/mmm", "property": "relaxed structure and formation energy", "method": {"name": "r²SCAN", "program": "our DFT code", "known_error": "On magnetic metals in our tests, it missed measured formation enthalpies by 0.08 eV per atom and volumes by 2% on average. Its competing phases and elements may have used any of our builds. Put on one zero, their energies agreed within 0.13 meV per atom in nine of ten, but about one magnetic run in fifty ended in another state."}, "notes": ["A learned potential took the relaxation's first steps, and DFT finished it. No distortion of lower symmetry was looked for, except any that an order of spins or orbitals brings, so the crystal may be unstable against one.", "The hull is built from a list of measured and predicted phases of these elements, in the same method. Most of those were relaxed by a learned potential and then loosely by DFT, which in a few left the potential's cell as it was.", "In our tests the cohesive energies of 22 transition metals missed by 0.4 eV per atom on average, and a compound carries its elements' errors in proportion.", "The states at the Fermi level are averaged over about 0.1 eV.", "The formation energy is relative to ω-Zr (lower in r²SCAN than its usual form), ω-Ti (lower in r²SCAN than its usual form) and ferromagnetic fcc Co (lower in r²SCAN than its usual form).", "r²SCAN puts the magnetic metals Cr, Fe and Co too low in energy beside many of their compounds, so one that has been made can seem unstable, most of all where that element is among its competing phases. In our tests, the formation energies of CoSb, Co₂P, Zr₂Co, HfCo₂, FeGe, FeSi and Cr₃Si lay about 0.1 to 0.2 eV per atom above measured ones, but those of Pt's alloys with Cr or Fe (CrPt₃, FePt, FePt₃ and Fe₃Pt) lay about as far below.", "r²SCAN can give a metal moments that are too large, or that the real one lacks, and can choose the wrong order."], "caution": "Some of these results are doubtful; see the notes after them.", "values": {"formation_energy_eV_per_atom": -0.139, "energy_above_hull_meV_per_atom": 65, "cohesive_energy_eV_per_atom": 5.09, "band_gap_eV": 0.0, "states_at_fermi_level_per_eV_per_atom": 0.91, "unenhanced_sommerfeld_coefficient_mJ_per_K2_per_mol_of_atoms": 2.13, "density_g_per_cm3": 6.15, "volume_Å3_per_atom": 16.59, "magnetic_order": "ferromagnetic", "kind_of_order_is_decided_in_this_method": false, "net_moment_μB_per_formula_unit": 0.97, "dimensions_of_bonding": 3, "is_polar": false, "nearest_neighbours_Å": {"Ti–Co": 2.61, "Zr–Ti": 3.01}, "neighbours": {"Zr": "8 Ti at 3.01 Å and 4 Zr at 3.05 Å [cuboctahedron]", "Ti": "4 Co at 2.61 Å, 5 Ti (1 at 2.93 and 4 at 3.05 Å) and 4 Zr at 3.01 Å", "Co": "8 Ti at 2.61 Å and 4 Co at 3.05 Å"}, "shortest_distances_of_other_pairs_Å": {"Zr–Co": 3.56}, "lowest_mixture_of_other_formulas": [{"formula": "TiCo", "space_group": "Pm-3m", "share_of_atoms": 0.5, "formation_energy_eV_per_atom": -0.408, "structure_is_from": "the Materials Project"}, {"formula": "Ti", "share_of_atoms": 0.25}, {"formula": "Zr", "share_of_atoms": 0.25}], "energy_above_that_mixture_meV_per_atom": 65}, "structure": {"cell": {"a": 3.051, "c": 7.129}, "sites": [["Zr", "1a", 0, 0, 0], ["Ti", "2h", 0.5, 0.5, 0.2948], ["Co", "1b", 0, 0, 0.5]], "relaxed_in": "r²SCAN", "before_relaxation": {"source": "a calculated one from the Alexandria database", "space_group": "P4/mmm", "cell": {"a": 3.063, "c": 7.018}, "sites": [["Zr", "1a", 0, 0, 0], ["Ti", "2h", 0.5, 0.5, 0.2961], ["Co", "1b", 0, 0, 0.5]]}}, "repeats": [{"of": "relaxation and ground state", "report": ["VASP relaxed ZrTi₂Co again in r²SCAN, from our DFT code's structure but with its own starting spins, with VASP's own PAW files and energies of the elements. Our DFT code's values are in brackets.", "It has space group P4/mmm, with a = 3.050 Å (3.051 Å), c = 7.141 Å (7.129 Å), and no atom shifted by more than 0.001 Å within the cell.", "Formation energy: −0.140 eV per atom (−0.139).", "Volume: 16.60 Å³ per atom (16.59).", "Gap: 0.00 eV (0.00).", "Net moment: 1.00 μB per formula unit (0.97).", "Largest site moment: 1.41 μB (1.40).", "Magnetism: undecided, since the lowest states are too close to rank with confidence. One has opposed spins and no net moment, and the results here are for another, which is ferromagnetic, with a net moment of 1.00 μB per formula unit (μ₀M = 0.175 T). The moments within atomic spheres, whose radii are about 0.4 of each atom's shortest bond and so grow with it, are Ti −0.08, Co 1.41 μB.", "This is the lowest state found from nine collinear starts. On the structure relaxed from parallel spins, rougher runs with fewer k-points give the states these energies in meV per Co, by the share of Co–Co pairs that are opposed: parallel, 0; none at 3.05 Å, none at 4.32 Å and all at 7.12 Å, +2.3; 1/4 at 3.05 Å, half at 4.32 Å and none at 7.12 Å, +30; half at 3.05 Å, all at 4.32 Å and none at 7.12 Å, +49; all at 3.05 Å, none at 4.32 Å and none at 7.12 Å, +100. With each relaxed and with the full k-points, the best other state lies 3.0 meV per Co higher. The list leaves out further states, from +67 up."], "run_times": {"this_calculation": ["The learned potential PET-OMat, finite-difference Hessian to precondition DFT's relaxation, 4 runs: from 9 s (4 atoms) to 10 s (8 atoms) on 4 vCPUs, summing to 39 s."]}}], "notes_on_the_results": {"notes": ["Another structure of this formula, one from OQMD in space group Cmcm, lies 20 meV per atom below the crystal. That structure has a formation energy of −0.159 eV per atom and 16.8 Å³ per atom, and is listed with 8 atoms in its primitive cell. On its own mesh of k-points, that structure's gap is zero in r²SCAN.", "The magnetic order is undecided, since the lowest states are too close to rank with confidence."]}, "run_times": {"relaxation_and_ground_state": ["The learned potential PET-OMat, first guess at the structure, which DFT may not use (4 atoms): 8 s on 4 vCPUs (AMD EPYC).", "Our DFT code, r²SCAN single point, 10 runs: from 3 s (4 atoms, 648 k-points, light settings) to 14 s (8 atoms, 384 k-points, spin-polarised, light settings) on 4 vCPUs (AMD EPYC), summing to 83 s.", "Our DFT code, r²SCAN single point, 3 runs (spin-polarised): from 12 s (16 atoms, 192 k-points, light settings) to 13 s (8 atoms, 1,536 k-points) on 16 vCPUs (AMD EPYC), summing to 37 s.", "Our DFT code, r²SCAN relaxation (4 atoms, 576 k-points, spin-polarised, 6 steps): 9 s on 4 vCPUs (AMD EPYC).", "Our DFT code, r²SCAN relaxation, 2 runs (spin-polarised): 13 s (8 atoms, 288 k-points, 4 steps) and 17 s (4 atoms, 3,072 k-points, 5 steps) on 16 vCPUs.", "Our DFT code, r²SCAN single point with band energies (4 atoms, 3,072 k-points, bands at 288 k-points, spin-polarised): 42 s on 16 vCPUs (Intel Xeon).", "Together these used 36 vCPU-minutes."]}}